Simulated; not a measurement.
{"formula": "LiAlMo2O8", "space_group": "P-1", "property": "band gap's change with temperature", "method": {"name": "the non-adiabatic theory of Allen, Heine and Cardona, with r²SCAN's electrons and harmonic phonons from displaced atoms in a supercell, and a learned potential's thermal expansion", "program": "VASP 6.6.1, with our DFT code for the Born charges, the electronic permittivity and the expansion's effect on the gap; UPET 0.3.1 for the learned potentials; phonopy 4.13.0 to test the phonons; and our own scripts for the force constants, the longest polar waves, Fröhlich's estimate and the expansion", "known_error": "In our tests on tetrahedral group IV, III–V and II–VI semiconductors, 12 slopes near 300 K were typically 12% off measurement, mostly too gentle, and 15 zero-point shifts 40% off (most against the values in Miglio et al., arXiv:2011.12765), mostly too large in size, but other crystals may err far more: in LiH the method missed nearly all of the gap's measured fall from 0 to 300 K."}, "notes": ["Each shift, and each change of the cell, is from the static crystal, whose atoms are at rest. A band edge's shift is positive upward in energy. The edges' wave vectors are the ground state's, and a real or warm crystal may order its valleys otherwise. Excitons, spin–orbit coupling and the phonons' anharmonicity are left out.", "The thermal expansion is by the quasi-harmonic approximation to first order, in the learned potential PET-OMAD, on a structure that the potential relaxed and DFT didn't. Its strains are put on the cell that is given, and DFT gives their effect on the gap.", "Such potentials' expansions are typically 10 to 20% off measurement, and sometimes far more, and they often err on which axis expands more.", "The phonons were calculated in one supercell, of 96 atoms and with one wave vector for its electrons, and interpolated to a mesh of 12×10×10, with a correction for longer polar waves.", "A broadening of the levels by 20 meV leaves the polar phonons' part of the slope unsure by about 20%, and usually too steep.", "Fröhlich's binding, αħω, is what the field of the polar phonons alone would give a carrier at its band edge, and is only for comparison. Its mass is the square of the mean of √m over directions and over the edge's bands, a polar phonon's energy from the edge.", "A band edge's k is in the reciprocal vectors of the cell that is given.", "The gap at 300 K is the ground state's gap plus the shift, so it has that gap's error.", "The remaining notes are on the crystal's structure and ground state.", "In a wide-gap oxide of Ti, V, Nb, Ta, Mo or W, the gap in r²SCAN is typically 0 to 15% below the measured edge of absorption, by our tests."], "caution": "Some of these results are doubtful; see the notes after them.", "values": {"slope_at_300_K_meV_per_K": -1.43, "zero_point_shift_meV": -922, "shift_at_300_K_meV": -1205, "change_from_0_to_300_K_meV": -283, "band_gap_at_300_K_in_r²SCAN_eV": 2.86, "by_vibrations_at_a_fixed_lattice": {"slope_at_300_K_meV_per_K": -1.55, "zero_point_shift_meV": -943, "shift_at_300_K_meV": -1257}, "by_thermal_expansion": {"slope_at_300_K_meV_per_K": 0.12, "zero_point_shift_meV": 21, "shift_at_300_K_meV": 52}, "valence_edge_at_a_fixed_lattice": {"at": "a point near k = (0.33, −0.52, 0.41)", "slope_at_300_K_meV_per_K": 0.92, "zero_point_shift_meV": 481, "shift_at_300_K_meV": 674}, "conduction_edge_at_a_fixed_lattice": {"at": "a point near k = (0.38, 0.22, 0)", "slope_at_300_K_meV_per_K": -0.63, "zero_point_shift_meV": -462, "shift_at_300_K_meV": -584}, "frohlich_coupling": {"hole": 8.1, "electron": 6.8}, "frohlich_binding_meV": {"hole": 611, "electron": 521}, "frohlich_mass_m_e": {"hole": 11, "electron": 8.0}, "mean_electronic_permittivity": 3.4, "mean_static_permittivity": 8.7, "mean_polar_phonon_meV": 76, "mean_phonon_meV": 52, "rms_displacement_along_one_axis_pm": {"Li": {"0 K": 9.3, "300 K": 13.9}, "O": {"0 K": 6.1, "300 K": 10.9}, "Al": {"0 K": 4.4, "300 K": 8.1}, "Mo": {"0 K": 3.5, "300 K": 8.4}}, "volume_change_in_a_learned_potential_percent": {"0 K": 1.02, "300 K": 1.87}, "axes_change_at_300_K_in_a_learned_potential_percent": {"a": 0.58, "b": -0.11, "c": 1.51}}, "structure": {"cell": {"a": 6.626, "b": 7.024, "c": 7.184, "alpha": 90.93, "beta": 110.7, "gamma": 105.29}, "sites": [["Li", "2i", 0.2311, 0.0535, 0.2438], ["Al", "2i", 0.4089, 0.5995, 0.8243], ["Mo", "2i", 0.1776, 0.5322, 0.2855], ["Mo", "2i", 0.3328, 0.0771, 0.7893], ["O", "2i", 0.0912, 0.9854, 0.8361], ["O", "2i", 0.1202, 0.5536, 0.8433], ["O", "2i", 0.2514, 0.5396, 0.5477], ["O", "2i", 0.2498, 0.0762, 0.5356], ["O", "2i", 0.281, 0.774, 0.24], ["O", "2i", 0.3136, 0.3681, 0.2207], ["O", "2i", 0.4241, 0.3467, 0.8905], ["O", "2i", 0.4752, 0.8762, 0.8458]], "relaxed_in": "r²SCAN", "starting_structure": "a measured one from the Crystallography Open Database"}, "ground_state": {"method": "r²SCAN", "program": "our DFT code", "energy_above_hull_meV_per_atom": 0, "band_gap_eV": 4.06, "magnetic_order": "none"}, "notes_on_the_results": {"notes": ["Relaxed again for the vibrations, in the same cell, the atoms move by up to 0.01 Å.", "A second learned potential, PET-MAD, gives its own expansion, likewise of a structure that it relaxed, which moves the gap by +18 meV at 0 K and +43 meV at 300 K, with a slope of +0.096 meV/K.", "Halving that mesh moves the shifts at 0 and 300 K by 4 and 6 meV, and the slope by 0.00 meV/K.", "Another valley lies close to the valence edge, and may shift differently.", "A hole couples so strongly that it may well trap itself, which this theory leaves out.", "An electron couples so strongly that it may well trap itself, which this theory leaves out.", "The valence edge's shift was taken 0.07 Å⁻¹ from it, at the nearest point that the sums' meshes hold, which makes it less sure.", "In VASP's runs for the vibrations, the gap between the wave vectors of the ground state's edges is 4.01 eV before any shift."]}, "run_times": {"this_property": ["Our DFT code, r²SCAN single point (24 atoms, 36 k-points): 10 s on 4 vCPUs (AMD EPYC).", "Our DFT code, r²SCAN single point, 7 runs (24 atoms, 144 k-points): 10 to 27 s each on 16 vCPUs, summing to 2.0 min.", "Our DFT code, r²SCAN DFPT permittivity and Born charges with their ground state (24 atoms, 36 k-points, further k-points of its own for the field's response): 15 s on 16 vCPUs (AMD EPYC).", "The learned potential PET-OMAD, relaxation, and quasi-harmonic phonons in supercells (24-atom unit cell): 5.3 min on 16 vCPUs (AMD EPYC).", "Our DFT code, r²SCAN single point with band energies, 10 runs (24 atoms, 36 k-points): from 6 s (bands at 37 k-points) to 19 s (bands at 72 k-points) on 16 vCPUs, summing to 1.7 min.", "Our DFT code, r²SCAN single point with band energies, 2 runs (24 atoms, 36 k-points, bands at 1 k-point): 14 to 15 s each on 4 vCPUs (AMD EPYC).", "The learned potential PET-MAD, relaxation, and quasi-harmonic phonons in supercells (24-atom unit cell): 8.9 min on 16 vCPUs (AMD EPYC)."]}}